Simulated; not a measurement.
{"formula": "CaAl2S4", "space_group": "Cccm", "property": "dielectric response", "method": {"name": "r²SCAN perturbation theory, at 0 K", "program": "dft", "known_error": "In our tests against measurements, in r²SCAN, electronic permittivities of main-group and closed-shell compounds were typically 4% too high (65 crystals), and static ones under 20 were 4% off (85, mostly measured at room temperature)."}, "notes": ["The indices and the reflectance, at normal incidence, hold well below the gap and above the vibrations, and the polarisability is by Clausius and Mossotti's relation. A single permittivity is a mean over directions, and the single index and the reflectance follow from the mean electronic permittivity. The principal indices are listed lowest first, and the birefringence is their spread.", "Tensors have x along a and y in the plane of a and b, and a Born tensor is that of the atom at its site's listed position, with a row for each direction of the field. An element's sites are numbered in the structure's order.", "The listed frequencies are harmonic, at Γ and transverse, with each degenerate set given once. Stability away from Γ wasn't calculated.", "The remaining notes are on the crystal's structure and ground state.", "The gap in r²SCAN is typically 20 to 30% too narrow, by our tests."], "caution": "The crystal's structure or ground state is in some doubt; see the notes after the results.", "structure": {"cell": {"a": 5.938, "b": 10.189, "c": 10.188}, "sites": [["Ca", "4a", 0, 0, 0.25], ["Al", "8l", 0.0012, 0.2631, 0], ["S", "8k", 0.25, 0.25, 0.1674], ["S", "8l", 0.23, 0.9163, 0]], "relaxed_in": "r²SCAN", "starting_structure": "a calculated one from the Alexandria database"}, "values": {"static_permittivity": 9.79, "electronic_permittivity": 4.52, "ionic_permittivity": 5.27, "refractive_index": 2.13, "principal_refractive_indices": [2.09, 2.093, 2.195], "birefringence": 0.104, "reflectance_below_the_gap": 0.13, "electronic_polarisability_Å3_per_formula_unit": 19.9, "static_permittivity_tensor": [[10.4, 0, 0], [0, 10.1, 0], [0, 0, 8.88]], "electronic_permittivity_tensor": [[4.82, 0, 0], [0, 4.37, 0], [0, 0, 4.38]], "born_charges_e": [{"site": "Ca", "mean": 2.57, "tensor": [[1.99, 0, 0], [0, 2.84, 0], [0, 0, 2.88]]}, {"site": "Al", "mean": 2.49, "tensor": [[3.25, -0.22, 0], [0.01, 2.12, 0], [0, 0, 2.1]]}, {"site": "S1", "mean": -1.88, "tensor": [[-2.12, -0.29, 0], [-0.3, -1.51, 0], [0, 0, -2.01]]}, {"site": "S2", "mean": -1.9, "tensor": [[-2.12, 0.18, 0], [0.18, -2.04, 0], [0, 0, -1.53]]}], "infrared_active_frequencies_cm-1": [69, 94, 114, 140, 154, 211, 213, 221, 310, 323, 395, 398, 449, 458, 459], "permittivity_that_each_adds": [0.33, 0.0, 0.64, 1.36, 0.84, 0.04, 0.21, 0.35, 0.0, 0.0, 0.61, 0.14, 0.31, 0.22, 0.2], "other_optical_frequencies_cm-1": [87, 100, 126, 131, 137, 159, 171, 176, 183, 188, 190, 194, 205, 293, 293, 364, 364, 369, 381, 384, 387, 499, 519, 525], "highest_polar_longitudinal_frequency_cm-1": 523}, "ground_state": {"method": "r²SCAN", "program": "dft", "energy_above_hull_meV_per_atom": 14, "magnetic_order": "none"}, "notes_on_the_results": {"notes": ["Of the 5.27 that the ions add to the mean permittivity, 1.36 comes from the vibration at 140 cm⁻¹ (kinetic energy 81% Ca and 14% S), 0.84 from that at 154 cm⁻¹ (76% Ca and 15% S) and 0.64 from that at 114 cm⁻¹ (76% Ca and 18% S). The lowest vibration that adds 0.1 or more is at 69 cm⁻¹ (67% S and 28% Al), and adds 0.33. The polar vibrations' mean frequency, weighted by what each adds and taken over inverse squares, is 147 cm⁻¹.", "The lowest optical vibration's kinetic energy is 67% S and 28% Al, and the highest one's 72% Al and 28% S.", "The structure's symmetry forbids piezoelectricity.", "The remaining notes are on the crystal's structure and ground state.", "The crystal lies 14 meV per atom above another structure of this formula, one from the Materials Project in space group Fddd."]}, "run_times": {"this_property": ["r²SCAN DFPT Γ-point phonons, permittivity and Born charges with their ground state (14 atoms, 32 k-points, further k-points of its own for the field's response): 23 s on 16 vCPUs (Intel Xeon)."]}}